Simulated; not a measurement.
{"material": "amorphous SiO₂/largely crystalline HfO₂ with an oxide layer of Ge", "family": "dipole layers between amorphous silica and largely crystalline hafnia", "design": {"dopant": "Ge", "codopant": null, "share": 50}, "added_cations_1e14_per_cm2": {"Ge": 7.26}, "method": "Learned potentials made this structure. NEP89 quenched the two films, and PET-MAD relaxed them, and then, with every mass set to 25 u, melted the middle of the stack at 5000 K, held it at 3200 K for 4.5 ps, cooled it to 1400 K in 9 ps and then to 100 K, and relaxed it. r²SCAN at 500 eV (PAW, Γ point, dipole correction) then relaxed it for up to 12 steps, towards 0.12 eV/Å. Atoms tagged 0 stayed where the potentials put them, and those tagged 2 moved as one body. The undoped stacks' and crystalline oxides' values were calculated beforehand in the DFT code, with the same PAW files. A threshold shift is the vacuum step of a blank, which is the same stack with a layer of HfO₂, less this stack's.", "check_against_measurements": "This method missed its check: for six elements, differences between mean shifts were 0.32 V off, where 0.25 was allowed and predicting no change gives 0.44. That supports a large change's direction, and not its size. The other quantities are unchecked. No measured shift was compared for Ge.", "limits": "There is no silicon channel, gate metal or fixed charge, and the layer was put at the interface by hand. The potentials have no explicit long-range electrostatics. PET-MAD's energies favour large dipoles more than r²SCAN's do, so it probably exaggerates differences between layers. The slab's free faces can set its gap. The melt's height is fixed by an assumed volume for each oxide, which the added thickness mostly repeats.", "note": "This is one small glass. Its step scatters from glass to glass by 0.6 to 1.2 V, depending on the layer, so only the mean of many is a prediction. A state's shares are as the DFT code divides it among the atoms, and another division would give other shares.", "zero_of_the_shifts": "The blank only adds HfO₂ to HfO₂, which should shift nothing, yet its vacuum step lies 0.26 ± 0.05 V from that of the stack with no layer, for an unknown cause. So the zero of these shifts is unsure by about that much, and those from the blank were mostly more negative than the measured ones.", "threshold_shift_of_all_cells_V": {"mean": 0.011, "standard_error": 0.078, "cells": 122, "mean_from_the_stack_with_no_layer": 0.277}, "r2SCAN": {"vacuum_step_hafnia_less_silica_eV": -2.317, "slab_gap_eV": 2.945, "highest_filled_state_shares": {"Si": 0.05, "O": 0.95, "Hf": 0.0, "Ge": 0.0}, "lowest_empty_state_shares": {"Si": 0.0, "O": 0.54, "Hf": 0.22, "Ge": 0.23}, "threshold_shift_V": 0.777, "largest_force_left_eV_per_angstrom": 0.112, "dopants": {"Ge": {"effective_coordination_number": 3.87, "oxygen_bond_angstrom": 1.755, "share_of_its_oxygens_on_Si": 0.2, "share_of_its_oxygens_on_Hf": 0.56}}, "Si_O_Si_bridges": 45, "oxygens_on_one_Si": 7, "O_O_bonds": 0}, "structure_from_the_learned_potentials": {"cell_angstrom": [10.5, 10.5, 30.0], "elements": "Si O Si O O O O Si Si Si O Si Si O O O O O Si O O O Si Si O O Si O O Si Si O Si O O O O O Si O O Si O O O O O Si Si O O O O Si Si O O O O O O Si Si O O O O Si O Si O O O Hf Hf O Hf Hf O Hf Hf O O O O O O O O O Hf Hf Hf O O O O O O O Hf Hf Hf Hf O O O O Hf O O O Hf O O Hf O O O O O Hf O O O O O Hf O O O O Hf O Hf Hf Hf Hf O O O O O Hf Ge Ge O O O O Ge Ge O O Ge O O O Ge O O O O O Ge O Ge O", "tags": "111110010000110110011101010101100001001110000101001011000001110010111011222111211211211111222111121211121212111112122212112122121112111112111221111111111111111111111111", "positions_angstrom": [[6.419, 6.936, 9.93], [8.898, 9.776, 12.202], [1.724, 6.781, 11.906], [2.55, 5.746, 12.835], [7.112, 0.721, 9.756], [4.228, 0.771, 6.306], [3.615, 0.023, 8.661], [9.9, 6.183, 10.33], [8.544, 1.323, 6.422], [1.654, 8.799, 6.926], [7.317, 7.693, 6.403], [6.32, 3.353, 6.458], [7.614, 4.548, 11.058], [7.008, 3.327, 10.243], [10.498, 6.438, 8.847], [7.906, 4.157, 12.588], [8.947, 4.911, 10.238], [3.289, 8.769, 6.757], [4.272, 9.977, 7.276], [4.865, 6.975, 9.501], [8.578, 1.577, 12.627], [10.27, 2.309, 11.103], [1.027, 1.058, 6.137], [6.298, 2.116, 9.495], [3.034, 5.487, 8.323], [4.993, 1.777, 10.452], [7.544, 6.204, 7.046], [6.967, 8.348, 10.509], [8.376, 9.32, 8.286], [3.172, 4.372, 12.222], [7.621, 2.691, 13.213], [3.107, 3.1, 7.432], [0.102, 6.146, 7.268], [7.594, 2.522, 5.873], [7.888, 10.376, 6.006], [6.079, 2.27, 12.849], [9.104, 5.886, 6.739], [1.35, 9.315, 8.468], [1.216, 2.586, 10.535], [9.754, 0.134, 10.195], [0.562, 5.807, 11.373], [2.081, 4.222, 7.967], [1.308, 1.248, 7.743], [0.946, 4.78, 6.96], [2.177, 1.953, 5.359], [2.1, 3.1, 11.888], [8.712, 1.345, 8.066], [5.166, 1.239, 11.991], [7.343, 9.203, 7.006], [6.665, 4.953, 6.466], [4.19, 5.617, 15.994], [1.139, 9.95, 5.879], [5.865, 10.293, 12.203], [3.552, 6.086, 9.767], [8.544, 0.18, 9.19], [5.803, 9.532, 7.398], [6.145, 2.661, 7.937], [0.892, 7.412, 6.618], [7.179, 6.339, 8.625], [0.005, 3.622, 17.444], [1.392, 3.658, 9.343], [9.707, 0.771, 11.773], [2.012, 0.276, 8.854], [4.918, 3.121, 5.621], [2.578, 7.132, 10.565], [10.025, 1.533, 5.777], [1.903, 1.125, 10.212], [8.124, 8.457, 11.712], [3.794, 4.798, 10.774], [3.613, 2.255, 6.132], [9.202, 7.423, 11.081], [4.949, 8.964, 14.491], [2.035, 9.624, 22.792], [9.041, 7.952, 23.922], [0.302, 5.516, 22.314], [1.632, 2.42, 19.662], [9.03, 2.679, 21.787], [0.974, 2.327, 16.446], [9.051, 4.526, 22.819], [6.176, 5.488, 16.687], [5.734, 7.223, 19.936], [7.292, 6.708, 24.05], [2.237, 4.869, 19.123], [7.321, 0.982, 21.338], [5.539, 1.56, 23.496], [5.638, 10.255, 18.561], [7.269, 8.646, 20.15], [6.314, 7.299, 17.954], [5.22, 4.748, 18.464], [1.925, 4.59, 15.731], [3.782, 0.225, 23.329], [7.283, 0.224, 23.341], [5.539, 7.961, 23.916], [3.94, 8.245, 19.362], [3.726, 3.689, 21.14], [7.074, 0.082, 14.914], [2.975, 2.67, 17.234], [3.794, 9.147, 24.632], [5.475, 2.496, 19.689], [9.042, 1.556, 23.512], [0.87, 0.205, 19.591], [3.736, 3.524, 15.353], [3.722, 3.482, 18.935], [3.802, 5.519, 22.312], [3.95, 6.168, 20.439], [2.041, 1.56, 23.494], [7.104, 5.735, 20.286], [2.03, 7.054, 22.115], [7.137, 3.681, 19.138], [3.758, 1.27, 21.605], [9.31, 10.091, 19.638], [2.373, 10.181, 14.435], [2.081, 2.606, 21.783], [5.552, 4.533, 22.809], [9.114, 7.287, 18.379], [0.281, 0.222, 23.339], [5.532, 7.053, 22.11], [3.791, 6.706, 24.053], [7.698, 4.614, 17.566], [0.287, 9.142, 24.641], [2.795, 0.172, 19.254], [7.364, 0.196, 19.423], [7.281, 9.145, 24.641], [9.04, 3.044, 19.734], [2.051, 4.53, 22.811], [0.292, 6.702, 24.059], [7.239, 3.514, 21.422], [7.307, 5.517, 22.312], [0.304, 3.626, 21.423], [8.384, 9.541, 17.077], [1.221, 8.118, 12.687], [5.541, 9.625, 22.78], [6.694, 1.739, 15.995], [0.226, 6.025, 20.272], [0.357, 4.053, 19.296], [9.349, 8.047, 20.15], [5.407, 2.623, 21.76], [2.038, 7.956, 23.921], [7.39, 1.732, 17.962], [2.356, 7.445, 15.018], [0.334, 1.051, 21.46], [9.044, 7.049, 22.114], [9.035, 9.62, 22.795], [2.207, 6.952, 19.652], [7.923, 7.771, 17.19], [2.072, 1.295, 13.198], [9.966, 1.274, 15.525], [7.287, 8.101, 13.097], [0.871, 8.646, 19.94], [3.473, 9.517, 16.82], [3.995, 10.161, 15.295], [9.861, 10.249, 16.323], [4.641, 1.285, 15.462], [2.049, 6.979, 17.681], [3.996, 9.747, 18.465], [3.676, 1.022, 12.628], [0.626, 0.496, 12.69], [6.614, 5.82, 11.089], [1.372, 8.672, 14.334], [0.538, 0.455, 17.575], [4.059, 3.831, 13.426], [10.454, 8.912, 15.337], [7.519, 6.814, 15.82], [7.778, 2.81, 14.809], [6.437, 9.516, 13.68], [5.628, 3.531, 16.072], [2.504, 6.185, 16.2], [2.043, 2.298, 14.64]]}, "structure_after_r2SCAN": {"cell_angstrom": [10.5, 10.5, 30.0], "elements": "Si O Si O O O O Si Si Si O Si Si O O O O O Si O O O Si Si O O Si O O Si Si O Si O O O O O Si O O Si O O O O O Si Si O O O O Si Si O O O O O O Si Si O O O O Si O Si O O O Hf Hf O Hf Hf O Hf Hf O O O O O O O O O Hf Hf Hf O O O O O O O Hf Hf Hf Hf O O O O Hf O O O Hf O O Hf O O O O O Hf O O O O O Hf O O O O Hf O Hf Hf Hf Hf O O O O O Hf Ge Ge O O O O Ge Ge O O Ge O O O Ge O O O O O Ge O Ge O", "tags": "111110010000110110011101010101100001001110000101001011000001110010111011222111211211211111222111121211121212111112122212112122121112111112111221111111111111111111111111", "positions_angstrom": [[6.428, 6.901, 9.939], [8.907, 9.712, 12.158], [1.714, 6.652, 11.904], [2.539, 5.624, 12.84], [7.117, 0.715, 9.766], [4.228, 0.771, 6.306], [3.615, 0.023, 8.661], [9.905, 6.109, 10.313], [8.544, 1.323, 6.422], [1.654, 8.799, 6.926], [7.317, 7.693, 6.403], [6.32, 3.353, 6.458], [7.61, 4.502, 11.066], [6.964, 3.304, 10.257], [10.498, 6.438, 8.847], [7.873, 4.072, 12.595], [8.938, 4.847, 10.228], [3.289, 8.769, 6.757], [4.272, 9.977, 7.276], [4.87, 6.932, 9.537], [8.583, 1.506, 12.628], [10.267, 2.277, 11.117], [1.027, 1.058, 6.137], [6.282, 2.095, 9.489], [3.034, 5.487, 8.323], [4.987, 1.723, 10.455], [7.544, 6.204, 7.046], [6.996, 8.307, 10.503], [8.376, 9.32, 8.286], [3.185, 4.272, 12.218], [7.605, 2.598, 13.21], [3.107, 3.1, 7.432], [0.102, 6.146, 7.268], [7.594, 2.522, 5.873], [7.888, 10.376, 6.006], [6.065, 2.143, 12.873], [9.104, 5.886, 6.739], [1.35, 9.315, 8.468], [1.201, 2.564, 10.526], [9.766, 0.114, 10.175], [0.568, 5.682, 11.339], [2.081, 4.222, 7.967], [1.308, 1.248, 7.743], [0.946, 4.78, 6.96], [2.177, 1.953, 5.359], [2.116, 3.006, 11.888], [8.712, 1.345, 8.066], [5.175, 1.128, 11.967], [7.343, 9.203, 7.006], [6.665, 4.953, 6.466], [4.069, 5.315, 16.075], [1.139, 9.95, 5.879], [5.869, 10.179, 12.172], [3.563, 6.033, 9.781], [8.544, 0.18, 9.19], [5.803, 9.532, 7.398], [6.145, 2.661, 7.937], [0.892, 7.412, 6.618], [7.179, 6.339, 8.625], [-0.085, 3.332, 17.442], [1.394, 3.646, 9.348], [9.708, 0.712, 11.755], [2.012, 0.276, 8.854], [4.918, 3.121, 5.621], [2.583, 7.055, 10.594], [10.025, 1.533, 5.777], [1.894, 1.106, 10.218], [8.158, 8.384, 11.693], [3.81, 4.729, 10.778], [3.613, 2.255, 6.132], [9.229, 7.338, 11.091], [4.95, 8.774, 14.435], [1.927, 9.233, 22.776], [8.933, 7.562, 23.906], [0.194, 5.125, 22.298], [1.535, 2.048, 19.663], [8.923, 2.291, 21.773], [0.889, 2.104, 16.372], [8.942, 4.136, 22.803], [6.101, 5.18, 16.685], [5.638, 6.806, 19.888], [7.184, 6.317, 24.034], [2.126, 4.521, 19.154], [7.2, 0.598, 21.318], [5.431, 1.17, 23.48], [5.52, 9.888, 18.593], [7.161, 8.262, 20.15], [6.261, 6.996, 17.932], [5.158, 4.488, 18.511], [1.812, 4.3, 15.688], [3.674, -0.166, 23.313], [7.175, -0.166, 23.325], [5.43, 7.57, 23.9], [3.845, 7.821, 19.256], [3.622, 3.302, 21.13], [7.082, -0.096, 14.881], [2.87, 2.404, 17.229], [3.686, 8.756, 24.616], [5.352, 2.157, 19.659], [8.934, 1.166, 23.496], [0.747, -0.183, 19.562], [3.666, 3.268, 15.334], [3.641, 3.188, 18.924], [3.694, 5.128, 22.296], [3.838, 5.796, 20.438], [1.932, 1.17, 23.478], [7.061, 5.387, 20.284], [1.922, 6.663, 22.099], [7.051, 3.29, 19.102], [3.656, 0.877, 21.593], [9.203, 9.706, 19.617], [2.354, 9.953, 14.395], [1.977, 2.212, 21.761], [5.444, 4.142, 22.793], [9.038, 6.959, 18.332], [0.173, -0.168, 23.323], [5.424, 6.662, 22.094], [3.683, 6.315, 24.037], [7.61, 4.282, 17.573], [0.179, 8.752, 24.625], [2.673, -0.266, 19.257], [7.265, -0.196, 19.402], [7.173, 8.755, 24.625], [8.947, 2.674, 19.728], [1.943, 4.14, 22.795], [0.184, 6.311, 24.043], [7.133, 3.132, 21.402], [7.198, 5.126, 22.296], [0.197, 3.235, 21.431], [8.298, 9.229, 17.047], [1.179, 7.955, 12.708], [5.432, 9.235, 22.764], [6.679, 1.526, 15.953], [0.08, 5.638, 20.265], [0.262, 3.681, 19.298], [9.225, 7.651, 20.13], [5.304, 2.23, 21.737], [1.93, 7.565, 23.905], [7.282, 1.403, 17.963], [2.31, 7.205, 15.052], [0.232, 0.659, 21.445], [8.936, 6.659, 22.098], [8.927, 9.229, 22.779], [2.096, 6.6, 19.636], [7.857, 7.456, 17.143], [2.074, 1.16, 13.098], [9.851, 1.036, 15.541], [7.332, 7.999, 13.076], [0.741, 8.26, 19.958], [3.424, 9.24, 16.762], [3.957, 9.93, 15.257], [9.769, 9.987, 16.31], [4.612, 1.045, 15.459], [1.856, 6.626, 17.68], [3.892, 9.367, 18.427], [3.691, 0.869, 12.616], [0.62, 0.379, 12.645], [6.636, 5.79, 11.1], [1.352, 8.455, 14.36], [0.441, 0.158, 17.561], [4.038, 3.698, 13.44], [10.406, 8.687, 15.319], [7.446, 6.482, 15.788], [7.73, 2.689, 14.816], [6.419, 9.374, 13.634], [5.54, 3.261, 16.094], [2.377, 5.897, 16.187], [2.011, 2.057, 14.601]]}, "run_times": ["melt and quench of 2 cells with the learned potential PET-MAD, 64 runs (168 atoms): 2,081 to 5,471 s each on 4 vCPUs (AMD EPYC, Intel Xeon).", "r²SCAN relaxation, 127 runs (168 atoms): 105 to 749 s each on 16 vCPUs (AMD EPYC, Intel Xeon).", "HSE06 single point, 4 runs (168 atoms): 431 to 1,491 s each on 16 vCPUs (AMD EPYC, Intel Xeon)."]}